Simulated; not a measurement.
{"formula": "C14H18N4O4S2", "space_group": "P-1", "property": "spin–orbit splittings at the band edges", "method": {"name": "r²SCAN with spin–orbit coupling", "program": "dft", "known_error": "In our tests on 11 semiconductors with no atom heavier than tellurium, r²SCAN's split-off energies were typically 5% under the measured ones (in Carrier and Wei, arXiv:cond-mat/0403409), while its gaps are usually too narrow, and its spin splittings have had only one test against measurement (Sakano et al., arXiv:1205.3005)."}, "notes": ["The bands, and so the gap, were made self-consistent with spin–orbit coupling, with no atom moved.", "The crystal has an inversion, which with time reversal keeps every level twofold, so no band's spins are split.", "Coordinates of k are in the reciprocal axes of the conventional cell.", "The remaining notes are on the crystal's structure and ground state.", "In a crystal of molecules, the gap in r²SCAN+rVV10 was typically 35 to 45% narrower than by G₀W₀ in our tests."], "values": {"r²SCAN_gap_without_the_coupling_eV": 2.43, "r²SCAN_gap_with_the_coupling_eV": 2.43, "valence_top_at": "Γ", "conduction_bottom_at": "zone-boundary point k = (0.5, 0, 0.5)", "valence_spin_splitting_meV": 0, "valence_spin_splitting_coefficient_α_eV_Å": 0, "conduction_spin_splitting_meV": 0, "conduction_spin_splitting_coefficient_α_eV_Å": 0}, "structure": {"cell": {"a": 6.162, "b": 7.798, "c": 9.449, "alpha": 80.3, "beta": 80.6, "gamma": 71.28}, "sites": [["C", "2i", 0.0211, 0.1655, 0.0214], ["C", "2i", 0.0584, 0.7681, 0.3381], ["C", "2i", 0.1873, 0.874, 0.9318], ["C", "2i", 0.2064, 0.0411, 0.9542], ["C", "2i", 0.3656, 0.5638, 0.8539], ["C", "2i", 0.3815, 0.7413, 0.8605], ["C", "2i", 0.4095, 0.8183, 0.4437], ["H", "2i", 0.0122, 0.0836, 0.6704], ["H", "2i", 0.0391, 0.2945, 0.0374], ["H", "2i", 0.0767, 0.2973, 0.6494], ["H", "2i", 0.1812, 0.7245, 0.2445], ["H", "2i", 0.1377, 0.3066, 0.2982], ["H", "2i", 0.3111, 0.9623, 0.4259], ["H", "2i", 0.3655, 0.0743, 0.918], ["H", "2i", 0.5145, 0.7722, 0.3447], ["H", "2i", 0.5161, 0.7892, 0.5312], ["O", "2i", 0.0437, 0.7842, 0.6177], ["O", "2i", 0.2657, 0.3599, 0.252], ["N", "2i", 0.3591, 0.4191, 0.8462], ["N", "2i", 0.4316, 0.2186, 0.1958], ["S", "2i", 0.208, 0.6909, 0.495]], "relaxed_in": "r²SCAN+rVV10", "starting_structure": "a measured one from the Crystallography Open Database"}, "ground_state": {"method": "r²SCAN+rVV10", "program": "dft", "energy_above_hull_meV_per_atom": 343, "magnetic_order": "none"}, "notes_on_the_results": {"notes": ["Without the coupling, neither edge is a threefold level that lies clear of the other bands, so no split-off energy is given."]}, "run_times": {"this_property": ["r²SCAN single point, 2 runs (42 atoms): 6 s (24 k-points) and 11 s (100 k-points) on 16 vCPUs (AMD EPYC).", "r²SCAN single point with band energies, 3 runs (42 atoms, 24 k-points): from 7 s (bands at 116 k-points) to 13 s (bands at 52 k-points) on 16 vCPUs (AMD EPYC), summing to 27 s.", "r²SCAN+SOC single point with band energies (42 atoms, 24 k-points, with a search for the band edges over many further k-points): 24 s on 16 vCPUs (AMD EPYC).", "Together these used 18 vCPU-minutes."]}}